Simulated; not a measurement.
{"formula": "Rb2SbB3O8", "space_group": "P2_1/c", "property": "point defect", "of": {"defect": "Si on Sb's site"}, "method": {"name": "HSE06 supercell at one k-point, with the atoms held where r²SCAN left them after a search in PBEsol, and corrected for its size", "program": "VASP 6.6.1, with our DFT code for the band gap and the permittivities, and pydefect 0.10.1 for the correction", "known_error": "Only two deep acceptors' levels were checked, which were 0.06 and 0.13 eV deeper than measured; it binds localised holes less deeply than our study in r²SCAN, by up to 2 eV in the widest gaps."}, "notes": ["Charges from +1 to −1 were calculated, in a supercell of 112 atoms whose images lie 11.5 Å apart. There, at one mean-value k-point, away from Γ, VASP relaxed nine defect structures with PBEsol, and then, with r²SCAN, the best at each charge that the defect held. A relaxation stops, often at its first step in the second functional, once it is predicted to gain under 4 meV more in the first or 8 meV in the second, and that gain is counted. One that runs out of steps may have up to 50 meV left. The size correction (after Kumagai and Oba) uses a static permittivity of 6.2 to 7.1 by axis.", "Only the nearest neighbours are listed, so longer bonds may be left out.", "The remaining notes are on the crystal's structure and ground state.", "The gap in r²SCAN is typically 20 to 30% too narrow, by our tests."], "caution": "Some of these results are doubtful; see the notes after them.", "structure": {"cell": {"a": 5.97, "b": 11.368, "c": 11.376, "beta": 103.67}, "sites": [["Rb", "4e", 0.2103, 0.0995, 0.416], ["Rb", "4e", 0.2504, 0.0977, 0.0175], ["Sb", "4e", 0.3695, 0.6902, 0.7193], ["B", "4e", 0.0989, 0.1666, 0.7073], ["B", "4e", 0.2423, 0.7405, 0.4468], ["B", "4e", 0.3332, 0.5237, 0.2046], ["O", "4e", 0.0155, 0.736, 0.9015], ["O", "4e", 0.0479, 0.6526, 0.7068], ["O", "4e", 0.1507, 0.0499, 0.6631], ["O", "4e", 0.2907, 0.641, 0.1806], ["O", "4e", 0.3094, 0.2276, 0.7701], ["O", "4e", 0.3078, 0.6614, 0.5416], ["O", "4e", 0.4159, 0.7153, 0.8979], ["O", "4e", 0.4506, 0.5175, 0.7403]], "relaxed_in": "r²SCAN", "starting_structure": "a measured one from the Crystallography Open Database"}, "values": {"host_band_gap_eV": 5.67, "stable_charges": [0, -1], "further_charges_may_be_stable": true, "transition_levels": [{"charges": "0/-1", "above_valence_band_eV": 1.9, "below_conduction_band_eV": 3.77}]}, "ground_state": {"method": "r²SCAN", "program": "our DFT code", "energy_above_hull_meV_per_atom": 0, "magnetic_order": "none"}, "notes_on_the_results": {"notes": ["VASP then ran HSE06 on two of the defect's structures and on the perfect cell, with the atoms held. Those are the states that were stable in r²SCAN or might become so, and the hybrid hasn't tested any other charge. The valence-band top is the perfect cell's highest level, moved by r²SCAN's step from its k-point to the true top, and the gap of 5.7 eV is HSE06's by our DFT code. These values leave out spin–orbit coupling, which hardly changes the ground state's gap.", "As the Fermi level rises through the gap, the defect's charge goes from 0 to −1. (0/−1) lies 1.90 eV above the valence-band top and 3.77 eV below the conduction-band bottom. No positive state was found to be stable in the gap (but no starting structure put a second hole into the first one's distortion).", "Counting from the valence-band top, the study from r²SCAN's energies, in the same gap, has (0/−1) at 2.64 eV. That study's energy at a charge of 0 isn't plain r²SCAN's, whose self-interaction tends to spread a carrier. The trapped hole's energy is taken from its orbital, as calculated in the same structure without that carrier.", "At a charge of −1, it has 6 O at 1.78 to 1.87 Å, where Sb had 6 O at 1.94 to 2.02 Å. At a charge of 0, with one unpaired electron and 80% of the atoms' spin on one O, it has 6 O at 1.70 to 1.97 Å, where Sb had 6 O at 1.94 to 2.02 Å.", "With self-interaction taken out, the study in r²SCAN traps a hole 2.64 eV from the valence-band top, at a charge of 0. Methods can differ by half an eV or more on such a carrier, even on one structure.", "HSE06 often makes so wide a gap too narrow, by a few tenths of an eV or, in the widest, by over 2 eV, so levels may lie further from one edge or both than is given, and one just inside the true gap may be missed."]}, "run_times": {"this_property": ["Our DFT code, r²SCAN single point (56 atoms, 16 k-points): 12 s on 16 vCPUs (Intel Xeon).", "Our DFT code, HSE06 single point with band energies (56 atoms, 8 k-points, bands at 1 k-point): 4.4 min on 32 vCPUs (Intel Xeon).", "Our DFT code, r²SCAN single point with band energies (56 atoms, 36 k-points, bands at 4 k-points): 16 s on 16 vCPUs (Intel Xeon).", "Our DFT code, r²SCAN DFPT Γ-point phonons, permittivity and Born charges with their ground state (56 atoms, 16 k-points, further k-points of its own for the field's response): 2.1 min on 16 vCPUs (AMD EPYC).", "pydefect, finite-size charge corrections, 18 runs: 2 to 3 s each on 4 vCPUs, summing to 43 s.", "Its runs, timed or not, include those on the perfect crystal, and the semilocal search for the defect's structures."]}}